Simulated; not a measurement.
{"film": "borophosphosilicate glass with three B and two P to 14 Si", "guest": "Rh", "charge": "+1", "method": "Plane-wave PAW DFT in our DFT code, at Γ, in fixed periodic cells with one added atom of the guest. Many starts were proposed by a learned potential, and r²SCAN found every structure here, with a cutoff of 330 eV, coarse grids and a held total spin. Energies are single points at those structures, with a free spin and the program's search for lower electronic states, in r²SCAN, r²SCAN+rVV10 and PBEsol at 570 eV, and in HSE06 and DD-PBE0 at 510 eV. (The cutoffs are smooth, and the program's warnings quote their upper ends, 10% higher.) Another method may prefer another site, spin or path than r²SCAN's. DD-PBE0 is PBE0 with 1/ε∞ of exact exchange, here 0.46. A full shell with a wide gap was tested for a magnetic state only in r²SCAN. There is no spin–orbit coupling, and no thermal or zero-point term. A cell's highest filled and lowest empty Kohn–Sham levels are given where they lie at the guest, shifted for its images, which can put them outside the gap.", "cells": "The film is modelled by 5 periodic cells, with no surface, which were chosen from 12 for a low energy and a wide gap. Each was built from chosen groups, with no dangling bond, by Wooten, Winer and Weaire's bond switching on our own rough springs, at a chosen 2.18 g/cm³, so its chemistry is assumed, and a deposited film has more defects. The learned potential PET-MAD-S 1.6 then relaxed each, with or without a brief anneal, and kept whichever of 40 or more local disturbances lowered it, and r²SCAN+rVV10 relaxed it to zero stress. This record uses 2 of them.", "check_against_measurements": "This film and charge haven't been checked. In the method's main check, which it missed, singly charged ions' barriers in SiO₂ and As₂Se₃ were about a quarter too low. Six looser comparisons were from 56% too low to 31% too high, and four disputed or doubtful measurements were missed by factors of 2 to 9.", "known_errors": "Cells' barriers scatter by a median 21% of their mean. A missed chain leaves a barrier too high, and a missed site too low. Searched twice as hard from another seed, 11 barriers under 2.8 eV moved by a mean of 7% (37% at worst). Higher ones are usually too high: 11 moved by a mean of 12% (39% at worst), mostly downwards. The RPA, at r²SCAN's structures, differed from 113 full shells' barriers by a mean of 4%, and VASP's r²SCAN from 14 barriers by 1%. In cells four times as large, 9 barriers at charge +1 moved by a mean of 1.4%, and 3 other saddles weren't found again. Real films have rarer and deeper traps, and other defects, than a few small cells do.", "film_alone": {"atoms_in_a_cell": {"Si": 28, "B": 6, "P": 4, "O": 75}, "density_g_per_cm3": 2.26, "r²SCAN_permittivity_at_Γ_as_a_median_of_three_cells": {"static": 3.95, "optical": 2.19}, "gap_at_Γ_eV": {"r²SCAN": 5.89, "r²SCAN+rVV10": 5.76, "PBEsol": 5.25, "HSE06": 7.01, "DD-PBE0": 9.91}}, "definitions": "A cell's barrier is the highest top on the lowest chain of hops found that takes the guest from its lowest site to a site at least 10 Å away, and counts from the lowest site. The search, in r²SCAN, pulled the guest from the low sites in many directions, ran elastic bands between some of them, converged the saddles that mattered, and relaxed to both sides of each. The other methods were run only at the first site and r²SCAN's one or two highest tops, so they can miss their own highest. It's that atom's own barrier, with no field and no other defect. The charge is the whole cell's, and the barrier has no correction for its images. The film's strain energy is that of its atoms as they stand, with the guest taken away, over the untouched film. Its lasting change compares the last site with the first, each emptied and relaxed. Two of the film's atoms count as bonded up to 0.33 Å over their covalent radii's sum, unless both are Si, Ge, B or P and they share two or more N, O or C neighbours. A bond is listed as broken or made only if their distance also changes by over 0.5 Å, and a metal's contacts with metals, Si or Ge aren't listed.", "this_charge's_mean_energy_over_the_stablest_at_mid-gap_eV": {"r²SCAN": 0.0, "HSE06": 0.0}, "mean_barrier_eV": {"r²SCAN": 1.5, "r²SCAN+rVV10": 1.5, "PBEsol": 1.53, "HSE06": 1.49, "DD-PBE0": 1.61}, "methods_spread_percent_of_r²SCAN's": 8, "methods_agree_on_the_cells'_order": true, "rates": {"about": "log₁₀ of the rate a second of such a move, from each method's mean barrier, with an assumed prefactor of 10¹³ a second, no field, and the film and the charge unchanged. An error of 0.2 eV is 1.5 powers of ten at 400 °C.", "100 °C": {"r²SCAN": -7.3, "r²SCAN+rVV10": -7.3, "PBEsol": -7.7, "HSE06": -7.1, "DD-PBE0": -8.7, "r²SCAN's_slowest_and_fastest_cells": [-8.1, -6.5]}, "400 °C": {"r²SCAN": 1.8, "r²SCAN+rVV10": 1.8, "PBEsol": 1.5, "HSE06": 1.8, "DD-PBE0": 0.9, "r²SCAN's_slowest_and_fastest_cells": [1.3, 2.2]}}, "by_cell": {"cell 1": {"search": "137 pulls and 9 bands met 71 sites and 9 converged saddles, in 7,555 force calls, of which the last 4,083 gained little or nothing.", "barrier_eV": {"r²SCAN": 1.44, "r²SCAN+rVV10": 1.45, "PBEsol": 1.49, "HSE06": 1.38, "DD-PBE0": 1.5}, "r²SCAN": {"lowest_site": {"film's_bonds_changed": "none", "neighbours_Å": "O 2.14, O 2.15, O 2.59", "guest's_Bader_charge_e": 0.78, "cell's_moment_μB": 2.0, "guest's_Hirshfeld_moment_μB": 1.82, "highest_filled_level": {"over_the_film's_valence_edge_eV": 1.84, "share_on_the_guest": 0.86}, "lowest_empty_level": {"over_the_film's_valence_edge_eV": 3.54, "share_on_the_guest": 0.89}, "film's_strain_energy_eV": 0.33, "atoms_within_3.6_Å_of_the_guest_xyz": "O -0.61 1.48 -1.42; O 0.39 -1.65 1.32; O -2.03 -1.42 -0.75; O 0.25 -1.82 -1.96; O 2.63 0.99 0.04; Si -1.34 -1.69 -2.21; O 2.65 -1.44 -1.13; P 0.16 -3.11 1.20; O 0.34 2.00 2.84; Si 3.49 -0.37 -0.29; Si 1.79 -1.99 -2.36"}, "highest_top": {"distance_from_the_lowest_site_Å": 4.3, "film's_bonds_changed_since_then": "none", "neighbours_Å": "O 2.28, O 2.40", "guest's_Bader_charge_e": 0.78, "cell's_moment_μB": 2.0, "guest's_Hirshfeld_moment_μB": 1.87, "highest_filled_level": {"over_the_film's_valence_edge_eV": 0.72, "share_on_the_guest": 0.9}, "lowest_empty_level": {"over_the_film's_valence_edge_eV": 2.44, "share_on_the_guest": 0.92}, "film's_strain_energy_eV": 0.71, "atoms_within_3.6_Å_of_the_guest_xyz": "O -1.91 -0.79 0.94; O 0.00 0.99 2.19; O -1.16 -0.17 -2.69; P -2.87 0.33 0.71; O -2.81 0.79 -0.78; O 2.07 2.13 -1.53; O -2.49 1.59 1.56; Si 1.19 0.30 3.11; O 0.46 -3.27 -0.52; O 2.48 -2.05 -1.34; Si -2.72 -0.06 -2.21; Si -1.37 1.66 2.78; O 0.98 -1.29 3.13; O 2.57 0.71 2.37"}, "hops": [{"top_eV": 1.29, "top_is": "the highest point of a pull or a band, as no saddle converged", "neighbours_at_the_top_Å": "O 2.41, O 2.67", "next_site_eV": 0.0, "neighbours_there_Å": "O 2.12, O 2.13, O 2.51", "guest_moves_Å": 0.1, "film's_largest_move_Å": 1.1, "lesser_sites_passed": 1}, {"top_eV": 1.23, "top_is": "the highest point of a pull or a band, as no saddle converged", "neighbours_at_the_top_Å": "O 2.15, O 2.33, O 2.50, O 2.57", "next_site_eV": 1.05, "neighbours_there_Å": "O 2.25, O 2.41, O 2.49, O 2.49", "guest_moves_Å": 3.3, "film's_largest_move_Å": 0.3, "lesser_sites_passed": 1}, {"top_eV": 1.44, "neighbours_at_the_top_Å": "O 2.28, O 2.40", "next_site_eV": 0.62, "neighbours_there_Å": "O 2.18, O 2.38, O 2.39, O 2.47, O 2.58", "guest_moves_Å": 5.2, "film's_largest_move_Å": 0.3, "lesser_sites_passed": 1}, {"top_eV": 1.17, "neighbours_at_the_top_Å": "O 2.18, O 2.31, O 2.32, O 2.50, Si 2.54, O 2.59", "next_site_eV": 0.79, "neighbours_there_Å": "O 2.25, O 2.26, O 2.31, O 2.36", "guest_moves_Å": 2.8, "film's_largest_move_Å": 1.1, "lesser_sites_passed": 1}], "film's_bonds_changed_at_the_end": "none", "lasting_change_in_the_film_eV": -0.03}}, "cell 2": {"search": "200 pulls and 11 bands met 82 sites and 21 converged saddles, in 9,008 force calls, of which the last 4,306 gained little or nothing.", "barrier_eV": {"r²SCAN": 1.56, "r²SCAN+rVV10": 1.55, "PBEsol": 1.58, "HSE06": 1.6, "DD-PBE0": 1.71}, "r²SCAN": {"lowest_site": {"film's_bonds_changed": "none", "neighbours_Å": "O 2.27, O 2.29, O 2.34", "guest's_Bader_charge_e": 0.76, "cell's_moment_μB": 2.0, "guest's_Hirshfeld_moment_μB": 1.83, "highest_filled_level": {"over_the_film's_valence_edge_eV": 1.63, "share_on_the_guest": 0.9}, "lowest_empty_level": {"over_the_film's_valence_edge_eV": 3.5, "share_on_the_guest": 0.88}, "film's_strain_energy_eV": 0.37, "atoms_within_3.6_Å_of_the_guest_xyz": "O 0.20 2.12 -0.78; O -0.24 -0.88 -2.10; O -1.94 -1.06 0.77; O -0.29 0.60 2.67; O 1.27 -1.46 2.31; O 1.93 1.04 -2.17; Si -3.08 0.13 0.82; P 0.99 2.29 -2.01; O -2.59 1.34 1.74; Si 0.14 -0.84 3.30; Si -2.30 -2.60 0.34; O -3.40 0.59 -0.68; P 0.49 -1.76 -3.03; Si -1.39 1.81 2.73"}, "highest_top": {"distance_from_the_lowest_site_Å": 8.8, "film's_bonds_changed_since_then": "none", "neighbours_Å": "O 2.36, O 2.47, O 2.52, O 2.60", "guest's_Bader_charge_e": 0.77, "cell's_moment_μB": 2.0, "guest's_Hirshfeld_moment_μB": 1.85, "highest_filled_level": {"over_the_film's_valence_edge_eV": 0.29, "share_on_the_guest": 0.92}, "lowest_empty_level": {"over_the_film's_valence_edge_eV": 2.03, "share_on_the_guest": 0.9}, "film's_strain_energy_eV": 0.39, "atoms_within_3.6_Å_of_the_guest_xyz": "O -1.22 1.98 -0.37; O 2.10 -1.09 0.70; O 1.58 -1.08 -1.65; O -1.86 0.58 1.72; Si -2.49 1.23 0.36; O -2.85 0.04 -0.65; P 2.50 -1.87 -0.61; Si 2.96 0.05 1.56; O -0.33 -3.16 1.14; O 1.95 0.33 2.75; O 3.15 1.35 0.64; O -2.47 -2.46 -0.26"}, "hops": [{"top_eV": 0.91, "neighbours_at_the_top_Å": "O 2.07, O 2.36, O 2.50, Si 2.62, O 2.66", "next_site_eV": 0.71, "neighbours_there_Å": "O 2.05, O 2.27, O 2.40, O 2.42", "guest_moves_Å": 2.2, "film's_largest_move_Å": 0.8, "lesser_sites_passed": 1}, {"top_eV": 1.0, "neighbours_at_the_top_Å": "O 2.04, O 2.26, O 2.32, O 2.34", "next_site_eV": 0.71, "neighbours_there_Å": "O 2.20, O 2.21, O 2.27, O 2.46", "guest_moves_Å": 1.4, "film's_largest_move_Å": 0.7}, {"top_eV": 0.87, "neighbours_at_the_top_Å": "O 2.15, O 2.21, O 2.52", "next_site_eV": 0.62, "neighbours_there_Å": "O 2.12, O 2.36, O 2.48, O 2.50, Si 2.71", "guest_moves_Å": 1.2, "film's_largest_move_Å": 0.4}, {"top_eV": 1.43, "neighbours_at_the_top_Å": "O 2.33, O 2.41, O 2.52, O 2.64", "next_site_eV": 1.09, "neighbours_there_Å": "O 2.26, O 2.34, O 2.43", "guest_moves_Å": 4.0, "film's_largest_move_Å": 0.4, "lesser_sites_passed": 2}, {"top_eV": 1.56, "neighbours_at_the_top_Å": "O 2.36, O 2.47, O 2.52, O 2.60", "next_site_eV": 1.1, "neighbours_there_Å": "O 2.28, O 2.32, O 2.46", "guest_moves_Å": 4.9, "film's_largest_move_Å": 0.3, "lesser_sites_passed": 4}], "film's_bonds_changed_at_the_end": "none", "lasting_change_in_the_film_eV": 0.0}}}, "run_times": ["further relaxations at one charge, in r²SCAN at the searches' cutoff, in our DFT code, 2 runs (114 atoms): 192 to 236 s each on one H100.", "a stretch of the search for hops, in r²SCAN at the searches' cutoff, in our DFT code, 2 runs (114 atoms): 2,668 to 2,923 s each on one H100.", "bands that could complete a lower chain, in r²SCAN at the searches' cutoff, in our DFT code, 2 runs (114 atoms): 99 to 147 s each on one H100.", "single points in r²SCAN, with the search for lower states, in our DFT code, 7 runs (113 to 114 atoms): 42 to 822 s each on 8 vCPUs (AMD EPYC 9755, Intel Xeon Platinum 8375C).", "single points in r²SCAN, then r²SCAN+rVV10, then PBEsol, with the search for lower states, in our DFT code, 6 runs (114 atoms): 226 to 341 s each on 8 vCPUs (AMD EPYC 9755).", "single points in HSE06, then DD-PBE0, with the search for lower states, in our DFT code, 6 runs (114 atoms): 45 to 61 s each on one H100.", "relaxations of the film with the guest taken out, in r²SCAN at the searches' cutoff, in our DFT code, 2 runs (113 atoms): 223 to 391 s each on 4 vCPUs (AMD EPYC 9755)."]}